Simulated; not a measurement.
{"film": "amorphous In–Ga–Zn oxide (In:Ga:Zn = 2:1:2)", "defect": "one H in an oxygen vacancy", "method": "Plane-wave PAW DFT in VASP 6.6.1, with the potentials In_d, Ga_d_GW, Zn, O and H, at 450 eV, in a periodic amorphous cell of about 72 metal atoms, made self-consistent at the one k-point (¼, ¼, ¼). Each run begins with a rough one in PBEsol, which in a charged cell gives a BRMIX warning, as it starts from neutral atoms. Every run is a single point at a structure that r²SCAN relaxed in our DFT code, in a cell that a learned potential had quenched. A defect's structure is a minimum from a search about one site. It needn't be the lowest there, nor its charge the stable one. The cell has one defect for about 100 O, and a uniform background cancels any charge. Its O are matched to the perfect film's by the least movement, which also names any vacant site, and a distance from the defect is from the nearest of that site and its H. r²SCAN and LAK are meta-GGAs, and HSE06 is a screened hybrid. A quadrupole coupling, as NMR sees it, is C_Q = eQV_zz/h, where V_zz is the largest principal value in size of the electric field gradient at the nucleus, with the atoms at rest and no spin. η is that tensor's asymmetry, from 0 to 1, and near 1 the sign of C_Q means little. Q is 2.85783 for ²H, −25.58 for ¹⁷O, 772 for ¹¹⁵In, 107 for ⁷¹Ga and 122 for ⁶⁷Zn, in mb (Pyykkö, Mol. Phys. 116, 1328, 2018), the last good to 8%. The cores are frozen, so their polarisation is left out. The atoms described are any H, any hydroxyl's O, the nearest metal to any H on metal and, where electrons are trapped, the nearby metal or pair of metals whose spheres gain most s electrons in r²SCAN. Beside an H, those must also match the metals that hold the electrons in our DFT code. If that leaves no O or no metal, the most changed one is added, which is that within 4 Å whose 1s level the defect moves most, up or down. In, Ga and Zn count as bonded to O within 2.65, 2.35 and 2.5 Å, and to H within 2.45, 2.2 and 2.25, and H to O within 1.3.", "film's_making": "The film is modelled by 7 cubic, periodic and stoichiometric cells of 161 atoms, with no surface and no hydrogen of their own. A learned potential cooled each from a melt, at 10 K/ps from 1,900 to 700 K, at no pressure. 1 more of this film's cells was dropped for beginning to crystallise. r²SCAN relaxed the cells to zero pressure, though a cube keeps a shear stress of about 1 GPa, and aged them: it put a vacancy (neutral, and +2) or a proton at each O, or a hydride beside each metal atom, relaxed, undid that and relaxed again, and kept any form that was over 0.04 eV lower with no O–O or metal–metal bond. A wider search can still find lower ones. A sputtered or ALD film isn't made so, and its structure may differ.", "known_errors": "Against PySCF's r²SCAN with all electrons in 11 small molecules, the gradients at In, Ga and Zn were on average 10 to 12% too small with the usual potentials, and 2 to 4% with semicore ones, which free the next s and p shells. With either they were about 4% too small at O, and 3% too large at H. In four cells of amorphous InGaZnO₄, semicore potentials raised In's by 10%, Ga's by 9% and Zn's by 4%. No value here is corrected for that. In five defects' cells with the usual potentials, a cutoff of 600 eV or four k-points moved an element's in r²SCAN by under 1% on average. No larger cell was tried, and no second code has repeated a film.", "lab_check": "Against seven measured couplings of Zn, Ga and O in crystalline oxides and hydroxides, r²SCAN's median miss was 20%, which misses our bar of 15%, LAK's 20% and HSE06's 18%. r²SCAN's were 20 to 26% too small at three Ga, 43% at the one Zn, and up to 17% too large at three O. With semicore potentials, which we tried afterwards, its median miss was 18%. We found none at In or H, or in a film.", "series": "Quadrupole couplings: single H atoms in oxygen vacancies in amorphous In–Ga–Zn oxide (In:Ga:Zn = 2:1:2)", "cell": {"name": "cell 6, site 87", "atoms_with_no_defect": "In28 Ga14 Zn28 O91", "side_Å": 12.82, "film's_density_g/cm³": 6.03}, "charge": "−1", "hydrogen_is": "H on metal", "metals_about_the_vacant_site_in_the_perfect_film": "In3Zn", "atoms_within_4_Å_of_the_defect_or_described_below,_by_their_numbers_in_this_cell,_xyz_in_Å": "the vacant site: 0.26 -0.76 0.10; H 160: 0.00 0.00 0.00; Zn 46: -0.37 0.99 1.23; In 0: 1.66 -1.25 -0.96; In 12: -1.84 -0.77 -0.43; In 14: 0.38 -2.70 1.31; O 93: -1.70 -2.16 1.14; O 156: -2.29 1.19 0.47; O 89: 1.19 1.68 -1.96; O 79: 2.44 -1.77 1.62; O 152: 0.93 2.39 1.41; O 128: -1.41 -2.40 -1.74; O 94: -1.80 0.43 -2.34; O 76: -1.13 0.49 2.95; Ga 35: -0.56 1.81 -2.65; O 88: 3.41 0.14 -0.69; O 138: -0.02 -1.92 3.31; O 141: 1.45 -1.02 -3.15; O 120: -0.90 3.19 -1.43; Zn 55: 3.71 -0.40 1.26; Zn 69: -0.24 -3.91 -1.86; O 145: -0.08 -4.52 0.04; In 8: 1.09 3.60 -0.78; O 137: 3.30 -2.56 -1.46", "about_this_form": ["A wider search in r²SCAN has since found a lower form at this site and charge.", "In r²SCAN this form's highest filled level lies over the conduction edge or within 0.3 eV of it, so in a larger cell the band may take its electrons.", "Its H is bonded as at charge +1, and metals nearby trap the two further electrons. Except in Ga-rich films with no In, such forms nearly always lie over their site's form at +1 in HSE06, even with the Fermi level at the conduction edge."], "nuclei": [{"nucleus": "²H of atom 160", "is": "an H on metal", "neighbours_(and_how_many_O_each_metal_has)": "Zn at 1.62 Å (3 O), In at 2.04 Å (5 O), In at 2.29 Å (3 O); nearest O at 2.62 and 2.84 Å", "C_Q_MHz": {"r²SCAN": 0.047, "LAK": 0.049, "HSE06": 0.049}, "η": {"r²SCAN": 0.75, "LAK": 0.76, "HSE06": 0.74}}, {"nucleus": "¹⁷O of atom 89", "is": "the most changed O within 4 Å", "neighbours_(and_how_many_O_each_metal_has)": "Ga at 1.89 Å (4 O), In at 2.09 Å (6 O), In at 2.25 Å (6 O)", "from_the_defect_Å": 2.84, "in_the_perfect_film": "Ga at 1.91 Å (4 O), In at 2.10 Å (5 O), In at 2.15 Å (5 O)", "moved_from_there_Å": 0.48, "in_the_perfect_film_in_r²SCAN": {"C_Q_MHz": -2.8, "η": 0.94}, "C_Q_MHz": {"r²SCAN": 4.55, "LAK": 4.27, "HSE06": 4.76}, "η": {"r²SCAN": 0.12, "LAK": 0.1, "HSE06": 0.15}}, {"nucleus": "⁶⁷Zn of atom 46", "is": "the nearest metal to an H on metal", "neighbours": "O at 1.92, 1.95 and 2.08 Å; H at 1.62 Å; nearest metal In at 2.83 Å", "from_the_defect_Å": 1.62, "in_the_perfect_film": "O at 1.93, 1.97, 2.01 and 2.02 Å; nearest metal In at 2.92 Å", "moved_from_there_Å": 0.21, "in_the_perfect_film_in_r²SCAN": {"C_Q_MHz": 16.5, "η": 0.73}, "C_Q_MHz": {"r²SCAN": 27.4, "LAK": 28.0, "HSE06": 28.2}, "η": {"r²SCAN": 0.13, "LAK": 0.14, "HSE06": 0.16}}, {"nucleus": "¹¹⁵In of atom 0", "is": "a metal with a share of the trapped electrons", "neighbours": "O at 2.16, 2.22 and 2.25 Å; H at 2.29 Å; nearest metal Zn at 2.95 Å", "from_the_defect_Å": 1.82, "in_the_perfect_film": "O at 2.08, 2.15, 2.15, 2.18 and 2.19 Å; nearest metal Zn at 3.05 Å", "moved_from_there_Å": 0.67, "s_electrons_gained_in_r²SCAN": 0.19, "in_the_perfect_film_in_r²SCAN": {"C_Q_MHz": -54, "η": 0.65}, "C_Q_MHz": {"r²SCAN": -232, "LAK": -248, "HSE06": -259}, "η": {"r²SCAN": 0.19, "LAK": 0.17, "HSE06": 0.17}}, {"nucleus": "¹¹⁵In of atom 14", "is": "a metal with a share of the trapped electrons", "neighbours": "O at 2.15, 2.18, 2.26, 2.28 and 2.41 Å; nearest metal In at 2.98 Å", "from_the_defect_Å": 2.29, "in_the_perfect_film": "O at 2.14, 2.15, 2.20, 2.24, 2.28 and 2.41 Å; nearest metal In at 3.18 Å", "moved_from_there_Å": 0.13, "s_electrons_gained_in_r²SCAN": 0.08, "in_the_perfect_film_in_r²SCAN": {"C_Q_MHz": -143, "η": 0.85}, "C_Q_MHz": {"r²SCAN": 194, "LAK": 188, "HSE06": 203}, "η": {"r²SCAN": 0.23, "LAK": 0.27, "HSE06": 0.26}}], "other_atoms_within_4_Å": {"columns": "the atom (and its neighbours), its distance from the defect in Å, C_Q in MHz in the perfect film in r²SCAN, the same here in r²SCAN, LAK and HSE06, and η here in r²SCAN", "rows": ["In 12 (5 O and 1 H, was 6 O) 2.04 93 103 103 111 0.60", "O 93 (In3) 2.62 2.95 3.65 3.34 3.82 0.23", "O 156 (In3Zn) 2.62 -2.43 -1.99 -1.85 -2.14 0.65", "O 79 (In2Zn) 2.85 5.64 5.97 5.46 6.24 0.24", "O 152 (InGaZn2) 2.92 -2.19 -2.91 -2.77 -3.05 0.47", "O 128 (In2Zn) 2.98 2.85 4.08 3.72 4.38 0.15", "O 94 (In3Ga) 2.98 -4.46 -4.20 -4.02 -4.36 0.57", "O 76 (In2GaZn) 3.20 3.64 3.56 3.40 3.70 0.76", "Ga 35 (4 O) 3.26 -14.1 12.9 12.9 13.5 0.75", "O 88 (In2Zn2) 3.37 1.64 -1.98 -1.90 -1.96 0.86", "O 138 (In2GaZn) 3.42 -1.97 -2.24 -2.17 -2.35 0.18", "O 141 (In2GaZn) 3.48 -3.58 -3.71 -3.50 -3.78 0.85", "O 120 (In2GaZn, was In2Ga) 3.61 4.79 2.79 2.60 2.99 0.20", "Zn 55 (4 O) 3.66 -15.8 -18.2 -18.5 -19.1 0.88", "Zn 69 (4 O) 3.75 -25.7 -21.4 -21.7 -22.1 0.73", "O 145 (In3Zn) 3.78 2.53 1.96 1.74 2.12 0.34", "In 8 (6 O, was 5 O) 3.84 -311 -272 -272 -287 0.88", "O 137 (In3Zn) 3.87 -2.40 -2.06 -1.92 2.31 0.99"]}, "run_times": ["r²SCAN ground state, with core levels and field gradients, in VASP, 2 runs (161 atoms): 481 to 576 s each on 16 vCPUs (AMD EPYC, Intel Xeon).", "LAK ground state, with core levels and field gradients, in VASP (161 atoms): 626 s on 16 vCPUs (AMD EPYC).", "HSE06 ground state, with core levels and field gradients, in VASP (161 atoms): 2,761 s on 16 vCPUs (AMD EPYC)."]}